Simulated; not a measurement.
{"fragment": "BH2Br", "formula": "BH2Br", "face": "W(110)", "about": "Part of a network of reactions for the thermal atomic layer deposition of W on itself. The slab was cut from the crystal at rev-vdW-DF2's lattice (a = 3.172 Å), and is 6.7 Å thick, with its lowest 50% of atoms held. In rev-vdW-DF2's tests of this slab with Cl, CO and an adatom, a finer k-mesh than the energies' moved an energy of adsorption by up to 0.04 eV (2.1%), a wider cell (where the site was the same) by 0.010 eV (0.5%), and more held layers by 0.02 eV (0.8%), where the percentages are of those energies' mean size.", "method": "Plane-wave PAW DFT. rev-vdW-DF2 made the structures and vibrations, from starts that learned potentials proposed, and r²SCAN+rVV10, optB88-vdW and RPBE are single points on those structures. optB88-vdW is close kin to rev-vdW-DF2, so their agreement shows little, and RPBE has no dispersion, so it binds large fragments too weakly. A star marks what is adsorbed. Each fragment is alone in its cell on a clean face, where a film that grows is crowded and rough. Energies are electronic, with no zero-point energy unless they say so. The slab is W64, with its lowest 32 atoms held, in a cell of 1.14 nm² by 22.5 Å, with a dipole correction. Its k-mesh is 3×3 for structures and 3×3 for energies, which are extrapolated from a Gaussian smearing of 0.2 eV. Each energy had a search for lower electronic states. rev-vdW-DF2's also tested for a magnet, and the other methods have spin only where it found one. Free molecules and solids were relaxed in rev-vdW-DF2 too, in cells and meshes of their own, and each method has one cutoff for them and the slab. Atoms count as bonded within 1.22 times the sum of their covalent radii plus 0.1 Å, and hollows of different stacking aren't told apart. Wavenumbers are with the slab held still, so by the reduced mass the stretch of a bond to one of its atoms is too low, by up to about half where that atom is much the lighter.", "search": "The learned potential PET-MAD relaxed 40 starts, which were made by docking it at random sites. It then tried 16 changes to the lowest. Another learned potential relaxed 96 more starts. DFT relaxed 3 of the proposed structures.", "known_errors": ["Against 9 binding energies of H, O and small molecules on Ru, Rh and Ir, derived from measurements, the mean absolute error was 0.33 eV (29% of the mean size) in rev-vdW-DF2, 0.49 (43%) in r²SCAN+rVV10, 0.33 (29%) in optB88-vdW and 0.29 (25%) in RPBE. In rev-vdW-DF2, all of them were too strong. RPBE's error is mostly that of NH₃ and two alkanes, which it binds too weakly or not at all. In rev-vdW-DF2, 7 differences between them of over 0.2 eV (0.61 on average) were 25% off, and 100% had the right sign. So rev-vdW-DF2 missed our pass mark (0.2 eV and 25%, with differences under 50% off and 85% right in sign). Trends between faces are barely tested. No measured case had a halogen, a precursor or a large ligand, or was on Mo or a compound.", "A random 75 early fragments were searched again, about three times as hard and from another seed. In rev-vdW-DF2 that found a state over 0.1 eV lower (3% of a mean formation energy) in 6 of them, by at most 0.8 eV. The larger ones among them had had about 50 to 65 starts on PET-MAD, where later ones have 112."], "first_starts_that_became_something_else_on_PET-MAD": {"BH2* + Br*": 22}, "adsorption_energy_eV": {"reaction": "BH2Br(g) → BH2Br*", "rev-vdW-DF2": -3.08, "r²SCAN+rVV10": -3.43, "optB88-vdW": -2.91, "RPBE": -2.31, "range": "1.12 eV, 38% of their mean size (0.52 eV without RPBE)", "signs": "agree"}, "formation_energy_eV": {"reaction": "BH3(g) + HBr(g) → BH2Br* + H2(g)", "rev-vdW-DF2": -3.93, "r²SCAN+rVV10": -4.27, "optB88-vdW": -3.76, "RPBE": -3.1, "range": "1.17 eV, 31% of their mean size (0.51 eV without RPBE)", "signs": "agree"}, "desorption": {"about": "Whole, by detailed balance with an ideal gas, assuming that every collision sticks with no barrier, on 15 sites a nm². It may react sooner. The adsorbate's atoms vibrate harmonically on a rigid slab, with imaginary modes and those under 50 cm⁻¹ raised to that, which understates the entropy of what is loosely bound.", "°C": [200, 300, 400], "rev-vdW-DF2_zero_point_change_on_adsorbing_eV": 0.03, "free_energy_of_adsorption_at_10_Pa_eV": {"rev-vdW-DF2": [-1.79, -1.52, -1.26], "r²SCAN+rVV10": [-2.14, -1.87, -1.61], "optB88-vdW": [-1.62, -1.35, -1.09], "RPBE": [-1.02, -0.75, -0.49]}, "log10_rate_constant_per_s": {"rev-vdW-DF2": [-15.1, -9.5, -5.6], "r²SCAN+rVV10": [-18.9, -12.6, -8.2], "optB88-vdW": [-13.3, -8.0, -4.3], "RPBE": [-6.9, -2.8, 0.2], "range": [12.0, 9.8, 8.4], "range_without_RPBE": [5.6, 4.6, 3.9]}}, "in_rev-vdW-DF2": {"bonded": "B to 3 W; H to 1 W (×2); Br to 1 W", "bonds_to_the_slab_Å": {"B1–W(s)": [2.27, 2.3, 2.46], "H2–W(s)": [1.97], "H3–W(s)": [1.98], "Br4–W(s)": [2.69]}, "own_bonds_Å": {"B1–H2": 1.29, "B1–H3": 1.28, "B1–Br4": 2.07}, "bader_charge_e": -0.77, "bader_charges_e": {"B1": 0.71, "H2": -0.51, "H3": -0.53, "Br4": -0.45}, "work_function_eV": {"clean": 5.02, "with_it": 4.79}, "d_band_centre_of_the_bonded_atoms_when_clean_eV": 0.0, "largest_move_of_a_slab_atom_Å": 0.08, "wavenumbers_cm-1": "51 87 145 357 413 542 630 822 1094 1224 1901 1985", "poses_and_their_eV_above_it_on_the_structures_mesh": [["B to 3 W; H to 1 W (×2); Br to 1 W", 0.0], ["B to 4 W; H to 2 W (×2)", 0.8]], "structure_Å": "B1 0.00 0.00 1.65; H2 -1.00 0.74 1.97; H3 -0.17 -1.23 1.98; Br4 1.59 0.73 2.75; W(s) -0.23 -1.62 0.03; W(s) -1.22 1.04 0.04; W(s) 1.60 1.00 0.08"}, "run_times": ["a search for a fragment's poses with the learned potential PET-MAD (68 atoms): 130 s on 16 vCPUs (Intel Xeon).", "relaxations with a learned potential, and not DFT (68 atoms): 6 s on one shared H100.", "rev-vdW-DF2 relaxation of a slab, 4 runs (64 to 68 atoms): 78 to 224 s each on 16 vCPUs (AMD EPYC, Intel Xeon).", "rev-vdW-DF2 single point on a slab, with a search for lower electronic states, 3 runs (64 to 68 atoms): 35 to 693 s each on 16 vCPUs (AMD EPYC, Intel Xeon).", "r²SCAN+rVV10 single point on a slab, with a search for lower electronic states, 2 runs (64 to 68 atoms): 120 to 196 s each on 16 vCPUs (AMD EPYC, Intel Xeon).", "optB88-vdW single point on a slab, with a search for lower electronic states, 2 runs (64 to 68 atoms): 75 to 174 s each on 16 vCPUs (AMD EPYC, Intel Xeon).", "RPBE single point on a slab, with a search for lower electronic states, 2 runs (64 to 68 atoms): 29 to 36 s each on 16 vCPUs (AMD EPYC).", "rev-vdW-DF2 force constants of an adsorbate by finite differences in the DFT code (68 atoms): 639 s on 16 vCPUs (AMD EPYC)."]}